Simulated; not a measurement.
{"formula": "OsOCl2", "space_group": "Immm", "property": "electronic permittivity and Born charges", "method": {"name": "HSE06 perturbation theory, with the ions held, on the structure from r²SCAN+rVV10, in its magnetic order and averaged over that order's domains", "program": "dft", "known_error": "In our tests of HSE06 on 15 magnetic insulators, beside four in which it gave no value or didn't finish, the electronic permittivity was typically 6% from the measured one, and no crystal's mean error was much over 10%, except in two compounds of Eu, whose values were 20 and 51% too high, but no tested crystal was made of layers or chains or had a moment on a 4d or 5d metal."}, "notes": ["The indices and the reflectance, at normal incidence, hold well below the gap and above the vibrations, and the polarisability is by Clausius and Mossotti's relation. A single permittivity is a mean over directions, and the single index and the reflectance follow from the mean electronic permittivity. The principal indices are listed lowest first, and the birefringence is their spread.", "Tensors have x along a and y in the plane of a and b, and a Born tensor is that of the atom at its site's listed position, with a row for each direction of the field.", "The structure's stability wasn't tested in HSE06.", "The values leave out spin–orbit coupling.", "The remaining notes are on the crystal's structure and ground state.", "Without a U, the gap in r²SCAN+rVV10 of a compound with moments on an open d shell can be several times too narrow.", "r²SCAN+rVV10 can choose the wrong magnetic order, or give one to a crystal that really has none."], "caution": "Some of these results are doubtful; see the notes after them.", "structure": {"cell": {"a": 3.59, "b": 3.694, "c": 10.991}, "sites": [["Os", "2a", 0, 0, 0], ["O", "2d", 0.5, 0, 0.5], ["Cl", "4j", 0.5, 0, 0.1435]], "relaxed_in": "r²SCAN+rVV10", "starting_structure": "a calculated one from the Materials Project"}, "values": {"electronic_permittivity": 13.1, "refractive_index": 3.61, "principal_refractive_indices": [1.943, 2.409, 5.441], "birefringence": 3.498, "reflectance_below_the_gap": 0.321, "electronic_polarisability_Å3_per_formula_unit": 13.9, "electronic_permittivity_tensor": [[5.8, 0, 0], [0, 29.6, 0], [0, 0, 3.78]], "born_charges_e": [{"site": "Os", "mean": 6.48, "tensor": [[3.98, 0, 0], [0, 13.75, 0], [0, 0, 1.71]]}, {"site": "O", "mean": -4.59, "tensor": [[-0.76, 0, 0], [0, -12.57, 0], [0, 0, -0.44]]}, {"site": "Cl", "mean": -0.95, "tensor": [[-1.61, 0, 0], [0, -0.59, 0], [0, 0, -0.64]]}]}, "ground_state": {"method": "r²SCAN+rVV10", "program": "dft", "energy_above_hull_meV_per_atom": 0, "magnetic_order": "antiferromagnetic"}, "notes_on_the_results": {"notes": ["Light that passes straight through the layers has indices of 2.409 and 5.441, which differ by 3.032.", "Where the gap without exact exchange is narrow or closed, as it is here, HSE06's electronic permittivity can be far off.", "The remaining notes are on the crystal's structure and ground state.", "The ground state leaves out spin–orbit coupling, which is strong on Os, and can change or remove the moments, and with them the order and any gap.", "By the formula's charges, its Os has four 5d electrons, and in an octahedron spin–orbit coupling usually leaves such an ion with no moment (J = 0). So the real crystal may well have no moments on Os, and no order of them. In our tests K₂OsBr₆ and Ba₂YIrO₆ kept their moments even with the coupling, though both are really non-magnetic (Warzanowski et al., doi:10.1103/PhysRevB.108.125120, 2023; and Hammerath et al., arXiv:1707.06027, 2017)."]}, "run_times": {"this_property": ["HSE06 single point (8 atoms, 72 k-points, spin-polarised): 17 s on 16 vCPUs (AMD EPYC).", "HSE06 DFPT permittivity and Born charges with their ground state (8 atoms, 72 k-points, 768-point k-mesh for the field's response in a reduced basis, 1,600-point k-mesh for the sum of the electric susceptibility, 48-point k-mesh for the exact exchange in that response, spin-polarised): 3.0 h on 32 vCPUs (AMD EPYC).", "Together these used 97 vCPU-hours."]}}